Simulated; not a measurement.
{"material": "Cu₆Sn₅ with Pd on 2 of 12 Cu sites", "family": "alloyed compounds of solder joints and wire bonds", "design": {"compound": "Cu6Sn5", "pad_additive": "Pd", "pad_percent": 20, "solder_additive": "none", "solder_percent": 40}, "formula": "Cu5PdSn5", "started_from": "a measured structure of the plain compound (Larsson et al., Acta Crystallographica B, 1994; Crystallography Open Database 2101211)", "space_group_of_that_start": "C2/c", "method": "r²SCAN, at 0 K, with the cell and atoms relaxed and without spin–orbit coupling", "check_against_measurements": {"summary": "For plain compounds the change of volume passed its check against diffraction, where differences between two missed by 1.6 percentage points (root mean square, 106 crystals), or 2.1 for those of Fe and Co (19). So did an additive's effect on it in alloys without Fe or Co, missing by 0.8 in 10 series. The heat was compared with calorimetry on 52 crystals, and on 11 additions, whose effects it missed by 3.7 kJ for each mole of atoms, against a bar of 2.5, and the energy above rivals is unchecked.", "properties": {"change of volume": {"bar": "missed, with an error in an additive's effect of 1.01 percentage points in alloys with Fe or Co, the only ones that missed, against a bar of 1 and 1.7 for predicting no change", "least_change_taken_as_resolved": "2.2 percentage points"}, "heat of reaction": {"bar": "missed, with an error in a change of 11 kJ for each mole of atoms, against a bar of 8 and 27 for predicting no change", "least_change_taken_as_resolved": "11.1 kJ/mol of atoms"}}}, "warnings": "The compound is in the lowest of the ordered structures that were tried, which isn't always the one that is known, and it may form only when hot or under pressure. Most measured compounds of Cu, Ni, Fe and Co give out more heat than is calculated, so a positive heat needn't mean that one doesn't form. The rivals are the elements and a list of binary compounds, calculated in the same way, with no solid solutions or ternary compounds. Phonons aren't tested.", "volume_change_on_forming_from_the_solid_elements_percent": -6.15, "heat_of_formation_kJ_per_mole_of_atoms": -13.67, "energy_above_its_rivals_kJ_per_mole_of_atoms": 0.1, "rivals_lowest_mixture_by_shares_of_the_atoms": {"Cu": 0.182, "CuSn": 0.545, "PdSn2": 0.273}, "largest_move_of_an_atom_on_relaxing_angstrom": 0.11, "largest_strain_of_the_cells_shape_percent": 0.7, "passes_the_test_of_stability": true, "test_of_stability": "On relaxing, no atom moves by over 0.6 Å and the cell's shape strains by at most 12%. The crystal also lies at most 5 kJ for each mole of atoms above its rivals, or, if the compound without additives already lies above its own rivals, at most 5 kJ more than that.", "volume_cubic_angstrom_per_atom": 17.913, "density_g_per_cm3": 8.577, "structure_before_relaxing": {"cell_angstrom": [[5.5362, -3.656, 0.0], [5.5362, 3.656, 0.0], [-1.5122, 0.0, 9.757]], "symbols": ["Cu", "Cu", "Cu", "Cu", "Cu", "Cu", "Cu", "Cu", "Cu", "Pd", "Pd", "Cu", "Sn", "Sn", "Sn", "Sn", "Sn", "Sn", "Sn", "Sn", "Sn", "Sn"], "fractional_positions": [[-0.0, 0.0, 0.0], [0.0, -0.0, 0.5], [0.8333, 0.1667, 0.25], [0.1667, 0.8333, 0.75], [0.6138, 0.5862, 0.2], [0.3862, 0.4138, 0.8], [0.4138, 0.3862, 0.3], [0.5862, 0.6138, 0.7], [0.189, 0.2028, 0.8917], [0.811, 0.7972, 0.1083], [0.7972, 0.811, 0.6083], [0.2028, 0.189, 0.3917], [0.1943, 0.8057, 0.25], [0.8057, 0.1943, 0.75], [0.7611, 0.4555, 0.4666], [0.2389, 0.5445, 0.5334], [0.5445, 0.2389, 0.0334], [0.4555, 0.7611, 0.9666], [0.0449, 0.3783, 0.1442], [0.9551, 0.6217, 0.8558], [0.6217, 0.9551, 0.3558], [0.3783, 0.0449, 0.6442]]}, "structure_after_relaxing": {"cell_angstrom": [[5.561, -3.6425, -0.0201], [5.561, 3.6425, -0.0201], [-1.555, 0.0, 9.7331]], "symbols": ["Cu", "Cu", "Cu", "Cu", "Cu", "Cu", "Cu", "Cu", "Cu", "Pd", "Pd", "Cu", "Sn", "Sn", "Sn", "Sn", "Sn", "Sn", "Sn", "Sn", "Sn", "Sn"], "fractional_positions": [[0.00466, 0.00924, -0.00193], [0.00924, 0.00466, 0.49807], [0.84096, 0.16895, 0.25248], [0.16895, 0.84096, 0.75248], [0.61792, 0.57058, 0.20404], [0.37474, 0.42187, 0.79928], [0.42187, 0.37474, 0.29928], [0.57058, 0.61792, 0.70404], [0.19108, 0.19974, 0.89062], [0.80912, 0.80184, 0.10556], [0.80184, 0.80912, 0.60556], [0.19974, 0.19108, 0.39062], [0.19685, 0.80194, 0.25034], [0.80194, 0.19685, 0.75034], [0.7653, 0.44224, 0.47211], [0.22762, 0.55519, 0.53067], [0.55519, 0.22762, 0.03067], [0.44224, 0.7653, 0.97211], [0.05797, 0.36898, 0.14344], [0.94306, 0.63013, 0.85341], [0.63013, 0.94306, 0.35341], [0.36898, 0.05797, 0.64344]]}, "additives_sites": "One ordered arrangement, the lowest that the learned potential PET-MAD found on relaxing candidates. It also gave the starting volume.", "unused_percentage": "Where the design's additive is \"none\", nothing is added, and the percentage beside it has no effect.", "run_times": ["search of arrangements with the learned potential PET-MAD (22 atoms): 27 s on 16 vCPUs (AMD EPYC).", "r²SCAN relaxation of the cell, 2 runs (22 atoms): 157 to 723 s each on 16 vCPUs (AMD EPYC).", "r²SCAN bands in the DFT code (22 atoms): 105 s on 16 vCPUs (AMD EPYC)."]}